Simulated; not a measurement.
{"formula": "Ca2Ru2Ga2C", "space_group": "C2/m", "property": "optical response and colour of a metal", "method": {"name": "r²SCAN", "program": "dft", "known_error": "In our tests on 21 metals, its reflectance near 633 nm missed the measured one by 4 percentage points in the median, but by 19 to 28 in copper, TiN and AuAl₂, and in an earlier test by 38 in VN."}, "notes": ["The spectrum is that of independent particles, without local fields or spin–orbit coupling. The free electrons' damping isn't calculated, but taken as 0.1 eV. The transitions between bands are smeared by 0.1 eV, and their lifetimes, which would smooth peaks and dips, are left out.", "A reflectance is a flat surface's at normal incidence, and the colour is that of its mirror reflection in daylight. They and ε are means over polarisations. The film is free-standing and has that mean ε, and the sunlight is AM1.5G. The sphere is far smaller than the wavelength, and a value for a range is a mean over photon energy.", "The lowest plasmon is taken as the first energy at which ε₁ rises through zero with an ε₂ under 2, or under 5 if that zero is sharp. The strongest peak of energy loss can lie far higher. Over 8 eV ε₁ often grazes zero, so the plasmon can be many eV wide, and another zero could have counted. Its energy hasn't been tested against measurement."], "structure": {"cell": {"a": 11.111, "b": 4.148, "c": 7.277, "beta": 129.81}, "sites": [["Ca", "4i", 0.4351, 0, 0.7045], ["Ru", "4i", 0.196, 0, 0.0865], ["Ga", "4i", 0.156, 0, 0.7066], ["C", "2a", 0, 0, 0]], "relaxed_in": "r²SCAN", "starting_structure": "a calculated one from the Alexandria database"}, "values": {"unscreened_plasma_energy_of_free_electrons_eV": 3.21, "least_unscreened_plasma_energy_over_polarisations_eV": 2.37, "polarisation_of_plasmon_and_onset": "in the direction in which the crystal conducts best", "lowest_plasmon_eV": 14.4, "interband_onset_eV": null, "reflectance_percent": {"450 nm": 49, "550 nm": 47, "633 nm": 49, "650 nm": 50}, "permittivity_at_633_nm": {"ε1": 1.5, "ε2": 15}, "interband_ε2": {"0.5 eV": 39, "0.75 eV": 30, "1 eV": 22, "1.25 eV": 23, "1.5 eV": 21, "2 eV": 15, "3 eV": 11, "5 eV": 5.5}, "colour_CIELAB": {"L*": 75, "a*": 1, "b*": 0, "C*": 1}, "sunlight_absorbed_by_an_opaque_piece_percent": 48, "daylight_through_a_10_nm_film_percent": 30, "width_of_hyperbolic_range_eV": 0.0, "absorption_of_a_small_sphere_in_water_um2_per_um3": {"400 to 700 nm": 18, "700 to 1350 nm": 6.1}, "mean_interband_ε2_from_800_to_2500_nm": 26}, "ground_state": {"method": "r²SCAN", "program": "dft", "energy_above_hull_meV_per_atom": 0, "magnetic_order": "none"}, "notes_on_the_results": {"notes": ["The free electrons' plasma energy is 3.21 eV (3.6 at 20° from a, 3.5 along b and 2.4 at 20° from c). The plasmon is given for light polarised in the direction in which the crystal conducts best. That polarisation's ε₁ first rises through zero at 1.05 eV, but with an ε₂ of 26 that is too damped to count as a plasmon. The lowest zero that is sharp, or has little loss, is the plasmon at 14.40 eV.", "For light polarised in the direction in which the crystal conducts best, the ε₂ of the transitions between bands is already over 1 at 0.3 eV, the lowest energy that is looked at, so no onset is given. A clear window, in which it stays under 1 just above the plasmon, is looked for only where the plasmon lies under 5 eV.", "At 633 nm, by axis, ε is −5.2 + 14i along b, 3.4 + 12i at 19° from c and 6.3 + 20i at 20° from a. Depending on the polarisation, the reflectance runs from 41 to 56%, a contrast of 15 points.", "Between 0.5 and 5 eV, a small sphere of it in water absorbs with its most prominent peak at 4.44 eV, where its cross-section for each volume is 70 μm² per μm³ and ε is −2.8 + 5.7i for the polarisation that absorbs most. The sphere's plasmon needs ε₁ near −3.5 and a small ε₂.", "From 1.25 eV to 4.06 eV, ε₁ is negative for one polarisation and positive for another, and that is the widest of several such stretches. But to count as hyperbolic it has to be larger in size than ε₂ in both, and no such range is 0.05 eV wide. Within that stretch it comes nearest at 2.50 eV, where ε is −4.1 + 9.9i along b and 4.6 + 11i nearly perpendicular to the ab plane."]}, "run_times": {"this_property": ["r²SCAN single point with independent-particle optics (7 atoms, 450 k-points, 101 bands, k·p interpolation between the k-points): 88 s on 4 vCPUs (AMD EPYC)."]}}